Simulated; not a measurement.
{"formula": "InAs", "space_group": "F-43m", "property": "point defect", "of": {"defect": "Nb on In's site"}, "method": {"name": "DD-RSH-CAM supercell at one k-point, with the atoms relaxed from where r²SCAN+rVV10 left them after a search in PBEsol, and corrected for its size, with r²SCAN+rVV10's changes of energy in a larger supercell of 128 atoms", "program": "VASP 6.6.1, with our DFT code for the band gap and the permittivities, our DFT code for the step to the valence-band top, and pydefect 0.10.1 for the correction", "known_error": "Only four levels of V to Ni in semiconductors were checked, which were 0.5 eV from measured ones on average and up to 1.2; those tests had no larger supercell, no relaxation in the hybrid and no 4d or 5d guest. This method failed a later check on impurities in Ge, which was that check's only host with a gap under 1 eV. It missed 3 of 7 measured levels, and we allowed at most a fifth. With each missed one put at a band edge, it was off by 30% of the gap on average, and a guess of mid-gap by 38%. That leaves out 23 more, which it hadn't settled or hadn't been run for. Any check of this hybrid's levels against measurement, here or in the notes, used r²SCAN's step from the supercell's highest filled level to the valence-band top. None was repeated with the hybrid's own step, which is used here. That step is calculated in our DFT code, and is taken to be the same in VASP."}, "notes": ["Those differ slightly, which adds to the error of any difference between the runs, and can by itself fail a check.", "Charges from +2 to −4 were calculated, in a supercell of 54 atoms whose images lie 12.9 Å apart. There, at one mean-value k-point, away from Γ, VASP relaxed 26 defect structures with PBEsol, and then, with r²SCAN+rVV10, the best at each charge that the defect held. A relaxation stops, often at its first step in the second functional, once it is predicted to gain under 4 meV more in the first or 8 meV in the second, and that gain is counted. One that runs out of steps may have up to 50 meV left. The size correction (after Kumagai and Oba) uses a static permittivity of 14.9, from our DFT code's perturbation theory with r²SCAN. That functional gives this crystal a direct gap of only 0.15 eV, so the permittivity is a rough one, from a coarse k-mesh that avoids the points of high symmetry.", "Each charge's spin was chosen at a k-point that splits degenerate levels, and in PBEsol unless another came close there, so a higher one may be the true one. Only the nearest neighbours are listed, so longer bonds may be left out."], "caution": "Some of these results are doubtful; see the notes after them.", "structure": {"cell": {"a": 6.082}, "sites": [["In", "4a", 0, 0, 0], ["As", "4c", 0.25, 0.25, 0.25]], "relaxed_in": "r²SCAN+rVV10", "starting_structure": "a measured one from the Crystallography Open Database"}, "values": {"host_band_gap_eV": 0.47, "stable_charges": [2, 1, 0], "transition_levels": [{"charges": "+2/+1", "above_valence_band_eV": 0.05, "below_conduction_band_eV": 0.42}, {"charges": "+1/0", "above_valence_band_eV": 0.33, "below_conduction_band_eV": 0.14}]}, "ground_state": {"method": "r²SCAN+rVV10", "program": "our DFT code", "energy_above_hull_meV_per_atom": 0, "magnetic_order": "none"}, "notes_on_the_results": {"notes": ["VASP then relaxed the perfect cell and eight of the defect's structures in DD-RSH-CAM, on the same lattice but without dispersion forces. The perfect cell's atoms hardly moved. The valence-band top is the perfect cell's highest level, moved by DD-RSH-CAM's own step from its k-point to the true top, and the gap of 0.5 eV is DD-RSH-CAM's by our DFT code. The step from the perfect cell's highest filled level to the valence-band top is 0.14 eV, by two DD-RSH-CAM runs in our DFT code on r²SCAN+rVV10's structures: the perfect supercell at its one k-point, and the crystal's own cell on a k-mesh. Having only one k-point shifts that level, usually downwards through the exact exchange, and counting the step from it cancels that error. DD-RSH-CAM's share of exact exchange falls from 100% at short range to 7% at long range, which is the inverse of the crystal's electronic permittivity, and is half way between at 0.4 Å.", "With r²SCAN+rVV10, VASP also relaxed the states that are stable or nearly so in a larger supercell, of 128 atoms whose images lie 17.2 Å apart, and corrected them likewise. That changed their energies by −0.02 eV at +2, +0.01 eV at +1 and +0.02 eV at 0. DD-RSH-CAM wasn't run in that cell, and its energies at those charges are given the same changes.", "As the Fermi level rises through the gap, the defect's charge goes from +2 to +1, then 0. (+2/+1) lies 0.05 eV above the valence-band top and 0.42 eV below the conduction-band bottom. (+1/0) lies 0.33 eV above the valence-band top and 0.14 eV below the conduction-band bottom. No negative state was found to be stable in the gap.", "Counting from the valence-band top, the study from r²SCAN+rVV10's energies, in HSE06's gap of 0.4 eV, has (+2/+1) at 0.13 eV; (+1/0) at 0.39 eV. That puts (+2/+1) 0.29 eV and (+1/0) 0.04 eV below HSE06's conduction-band bottom.", "At a charge of +2, it has 4 As at 2.47 to 2.50 Å, where In had 4 As at 2.63 Å. At a charge of +1, with one unpaired electron and 80% of the atoms' spin on one Nb, it has 4 As at 2.53 Å, where In had 4 As at 2.63 Å. At a charge of 0, with two unpaired electrons and 83% of the atoms' spin on one Nb, it has 4 As at 2.56 Å, where In had 4 As at 2.63 Å.", "The defect's own relaxation in DD-RSH-CAM gained 0.01 eV at +2, 0.00 eV at +1, 0.00 eV at 0, 0.01 eV at −1, 0.01 eV at −2, 0.01 eV at −3 and 0.01 eV at −4.", "Where Nb has a partly filled d or f shell, its levels are less sure, since its starting structures and spins come from semilocal functionals, and a hybrid too can misplace such a shell. That near the valence-band top, and at so high a charge, (+2/+1) may not lie in the gap at all, given the error of the correction for the cell's size.", "The functionals r²SCAN+rVV10, HSE06 and DD-RSH-CAM agree that this defect can turn positive (a donor level), and that it is stable at a charge of +2, +1 and 0. A level counts here however deep it is, and needn't dope the crystal. Of the levels that can be compared, (+2/+1) differs most: r²SCAN+rVV10, HSE06 and DD-RSH-CAM put it 30%, 7% and 11% of the way up their gaps, and differ by 23% of the gap. These results aren't independent: each hybrid starts from r²SCAN+rVV10's structures and spins and tries no other charge, and r²SCAN+rVV10 takes HSE06's band edges.", "The remaining notes are on the crystal's structure and ground state.", "In r²SCAN+rVV10, a gap as narrow as this crystal's is often half the real one, or less."]}, "run_times": {"this_property": ["Our DFT code, r²SCAN DFPT permittivity and Born charges with their ground state (2 atoms, 9×9×9 k-mesh, 14×14×14 k-mesh for the density and further k-points of its own for the field's response): 18 s on 4 vCPUs (Intel Xeon).", "Our DFT code, RPA@r²SCAN dielectric matrix at one q-point with its ground state (2 atoms, 2×2×2 k-mesh, 505 empty bands, 150 eV screening cutoff): 3 s on 4 vCPUs (Intel Xeon).", "Our DFT code, DD-RSH-CAM single point (2 atoms, 7×7×7 k-mesh): 9 s on 16 vCPUs (Intel Xeon).", "Our DFT code, DD-RSH-CAM's screened stand-in single point with band energies, 2 runs (2 atoms, 7×7×7 k-mesh): 13 s (bands at 1 k-point) and 17 s (bands at 2 k-points) on 16 vCPUs (Intel Xeon).", "Our DFT code, r²SCAN single point, 2 runs (2 atoms): 2 s (6×6×6 k-mesh) and 6 s (9×9×9 k-mesh) on 4 vCPUs (AMD EPYC 9R45).", "Our DFT code, r²SCAN single point with band energies, 4 runs (2 atoms, 7×7×7 k-mesh): from 3 s (bands at 2 k-points) to 5 s (bands at 4 k-points) on 4 vCPUs, summing to 16 s.", "Our DFT code, HSE06 single point with band energies, 2 runs (2 atoms, 7×7×7 k-mesh): 5 s (bands at 1 k-point) and 17 s (bands at 2 k-points) on 16 vCPUs (AMD EPYC).", "Our DFT code, r²SCAN DFPT permittivity and Born charges with their ground state (2 atoms, 5×5×5 k-mesh): 16 s on 4 vCPUs (Intel Xeon Platinum 8488C).", "Our DFT code, r²SCAN DFPT Γ-point phonons with their ground state (2 atoms, 5×5×5 k-mesh): 31 s on 4 vCPUs (Intel Xeon Platinum 8259CL).", "pydefect, finite-size charge corrections, 42 runs: 2 to 5 s each on 4 vCPUs, summing to 2.1 min.", "Our DFT code, DD-RSH-CAM single point of the perfect supercell for the step to the valence-band top (54 atoms, 1 k-point): 84 s on 16 vCPUs (Intel Xeon).", "Our DFT code, DD-RSH-CAM single point with band edges for the step to the valence-band top (2 atoms, 392 k-points): 31 s on 16 vCPUs (Intel Xeon).", "Its runs, timed or not, include those on the perfect crystal, and the semilocal search for the defect's structures."]}}